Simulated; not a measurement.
{"formula": "Li2EuGeS4", "space_group": "I-42m", "property": "relaxed structure and ground state", "method": {"name": "vdW-DF2", "program": "VASP 6.6.1", "in_general": "The crystal is relaxed with density functional theory in VASP, a plane-wave PAW code, using vdW-DF2, a nonlocal van der Waals functional, with spin. DFT starts from a learned potential's guess (PET-MAD or PET-OMat) where that lies near the starting structure, and from the starting structure too where the guess goes far. A few collinear magnetic orders are tried wherever a moment survives, and the relaxation keeps the starting symmetry unless such an order lowers it. All this is at 0 K, for perfectly ordered crystals, without zero-point energy, spin–orbit coupling or a Hubbard U. VASP gives the energies, forces and stresses, and our own optimiser moves the atoms and the cell, with the stress corrected for the finite cutoff.", "caveats": ["The ground state's runs didn't search the filling of the open d or f shell, so a state of lower energy, perhaps with a gap, may have been missed."]}, "caution": "Some of these results are doubtful; see the notes after them.", "values": {"volume_Å3_per_atom": 22.15, "density_g_per_cm3": 3.44, "formation_energy_eV_per_atom": -1.376, "band_gap_eV": 0.0, "magnetic_order": "ferromagnetic", "net_spin_moment_μB_per_formula_unit": 6.99, "largest_atomic_spin_moment_μB": 6.81}, "structure": {"cell": {"a": 6.619, "c": 8.089}, "sites": [["Li", "4d", 0, 0.5, 0.25], ["Eu", "2a", 0, 0, 0], ["Ge", "2b", 0, 0, 0.5], ["S", "8i", 0.2009, 0.2009, 0.3374]], "relaxed_in": "vdW-DF2", "starting_structure": "a measured one from the Crystallography Open Database", "before_relaxation": {"space_group": "I-42m", "cell": {"a": 6.545, "c": 7.696}, "sites": [["Li", "4d", 0, 0.5, 0.25], ["Eu", "2a", 0, 0, 0], ["Ge", "2b", 0, 0, 0.5], ["S", "8i", 0.1964, 0.1964, 0.3364]]}}, "measured": ["Measured at an unlisted temperature: a = 6.545 Å and c = 7.696 Å (Aitken et al., Chemistry of Materials, 2001; COD 4000111). The relaxed volume is 7.5% larger. In the measured cell, the relaxed fractional coordinates put every atom within 0.05 Å of its measured place."], "notes_on_the_results": {"notes": ["Relaxed Li₂EuGeS₄: space group I-42m, 8 atoms in the primitive cell, 22.15 Å³ per atom, 3.44 g/cm³", "Neighbours: Li has 4 S at 2.49 Å [LiS₄, with angles of 95 and 147°]. Eu has 8 S (4 at 3.09 and 4 at 3.31 Å) [EuS₈ triangular dodecahedron]. Ge has 4 S at 2.29 Å [GeS₄ tetrahedron]. S has 1 Ge at 2.29 Å, 2 Li at 2.49 Å and 2 Eu at 3.09 and 3.31 Å. The shortest Li–Eu distance is 3.88 Å and Li–Ge 3.88 Å.", "Formation energy: −1.376 eV per atom, from bcc Li (space group Im-3m), bcc Eu (space group Im-3m, antiferromagnetic in vdW-DF2), Ge (space group Fd-3m) and orthorhombic S₈ (space group Fddd).", "Magnetism: undecided, since the lowest states are too close to rank with confidence. One has opposed spins and no net moment, and the results here are for another, which is ferromagnetic, with a net moment of 6.99 μB per formula unit (μ₀M = 0.460 T). The pairs that S bridges at over 140° are Eu–S–Eu at 6.19 Å (150°). The moments within atomic spheres, whose radii are about 0.4 of each atom's shortest bond and so grow with it, are Eu 6.81 μB.", "No state is clearly lower than this one, of those found from six collinear starts. On the structure relaxed from parallel spins, rougher runs with fewer k-points give the states these energies in meV per Eu, by the share of Eu–Eu pairs that are opposed: half at 6.19 Å and half at 6.62 Å, −2.3; all at 6.19 Å and none at 6.62 Å, −1.8; half at 6.19 Å and all at 6.62 Å, −1.3; parallel, 0. With the full k-points, and relaxed only where that promised a gain, the best other state lies 2.3 meV per Eu lower. That is within these runs' error, and here parallel spins are shown.", "Band gap (vdW-DF2): none, or under 0.05 eV, as the valence and conduction bands touch or nearly do. The density of states at the Fermi level, averaged over about 0.1 eV, is 0.11 per eV per atom. Its spin polarisation is 73%, in favour of the majority spin. It is on the verge of being a half-metal, and isn't counted as one: the majority spin has a gap of 0.14 eV, with the Fermi level within 0.05 eV of its upper edge. But vdW-DF2 puts europium's filled 4f states too high, which often closes a gap, and makes what is said of the two spins unreliable. The electrons here nearly fill whole bands, so the real crystal may well be a semiconductor."], "on_the_method": {"caveats": ["The density of states at the Fermi level, averaged over about 0.1 eV, is 0.11 per eV per atom. Its spin polarisation is 73%, in favour of the majority spin. It is on the verge of being a half-metal, and isn't counted as one: the majority spin has a gap of 0.14 eV, with the Fermi level within 0.05 eV of its upper edge. But vdW-DF2 puts europium's filled 4f states too high, which often closes a gap, and makes what is said of the two spins unreliable."]}}, "run_times": {"this_calculation": ["The learned potential PET-OMat, first guess at the structure, which DFT may not use (8 atoms): 9 s on 4 vCPUs (Intel Xeon).", "VASP, vdW-DF2 single point, 9 runs (8 atoms, spin-polarised): from 49 s (75 k-points, light settings) to 2.5 min (360 k-points) on 16 vCPUs, summing to 12 min.", "VASP, vdW-DF2 single point, 4 runs (16 atoms, spin-polarised): from 84 s (64 k-points, light settings) to 5.7 min (180 k-points) on 32 vCPUs, summing to 12 min.", "The learned potential PET-OMat, finite-difference Hessian to precondition DFT's relaxation (8 atoms): 9 s on 4 vCPUs (Intel Xeon).", "VASP, vdW-DF2 relaxation (8 atoms, 75 k-points, spin-polarised, 4 steps): 3.6 min on 16 vCPUs (AMD EPYC).", "VASP, vdW-DF2 single point with band energies (8 atoms, 360 k-points, bands at 325 k-points, spin-polarised): 6.8 min on 16 vCPUs (AMD EPYC).", "Together these used 12 vCPU-hours."]}}